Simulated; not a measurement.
{"formula": "RbGeBrF2", "space_group": "P2_1/m", "property": "electric field gradients and quadrupole couplings", "method": {"name": "r²SCAN+rVV10", "program": "dft", "known_error": "In our tests on 74 crystals, 83 quadrupole couplings of various elements lay typically 10% from the measured ones, and within 25% four times in five, though small ones can be far off."}, "notes": ["The gradients are for atoms at rest. Vzz is the tensor's principal value of largest size. A coupling is the size of eQVzz/h, for the isotope's tabulated quadrupole moment Q (Stone, IAEA, INDC(NDS)-0833, 2021).", "The remaining notes are on the crystal's structure and ground state.", "The gap of a halide in r²SCAN+rVV10 is typically 25 to 35% too narrow, by our tests."], "values": {"sites": {"Rb": {"Vzz_1e21_V_per_m2": 2.47, "asymmetry": 0.34, "isotope": "87Rb", "quadrupole_coupling_size_MHz": 7.99, "highest_NQR_line_MHz": 4.07}, "Ge": {"Vzz_1e21_V_per_m2": -17.5, "asymmetry": 0.34, "isotope": "73Ge", "quadrupole_coupling_size_MHz": 82.8, "highest_NQR_line_MHz": 13.7}, "Br": {"Vzz_1e21_V_per_m2": 22.2, "asymmetry": 0.02, "Vzz_axis": "towards a neighbouring Ge", "isotope": "79Br", "quadrupole_coupling_size_MHz": 166, "highest_NQR_line_MHz": 82.8}, "F": {"Vzz_1e21_V_per_m2": 10.6, "asymmetry": 0.02}}}, "structure": {"cell": {"a": 5.848, "b": 6.306, "c": 7.277, "beta": 111.62}, "sites": [["Rb", "2e", 0.151, 0.25, 0.3391], ["Ge", "2e", 0.3498, 0.25, 0.8891], ["Br", "2e", 0.759, 0.25, 0.8282], ["F", "4f", 0.2289, 0.0425, 0.7037]], "relaxed_in": "r²SCAN+rVV10", "starting_structure": "a calculated one, made by putting other elements into a structure from the Materials Project or the Crystallography Open Database and relaxing it with the learned potential PET-OMat"}, "ground_state": {"method": "r²SCAN+rVV10", "program": "dft", "energy_above_hull_meV_per_atom": 73, "magnetic_order": "none"}, "notes_on_the_results": {"notes": ["By Löwdin's projections, Br's p orbital along the axis of Vzz holds 1.63 electrons, and the two across it 1.92 each on average. These counts move charge from anions to cations, so they compare only between sites with like neighbours, and to about 0.03 electron. In our tests such counts followed large changes of a gradient, but not always those of about 10%."]}, "run_times": {"this_property": ["r²SCAN+rVV10 single point with electric field gradients (10 atoms, 150 k-points): 28 s on 4 vCPUs (Intel Xeon).", "r²SCAN+rVV10 single point (10 atoms, 150 k-points): 28 s on 4 vCPUs (AMD EPYC).", "Together these used 3.7 vCPU-minutes."]}}